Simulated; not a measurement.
{"series": "Cd on Ge in SiGe", "what_changes": "the dopant's concentration, and with it the shape of its ordered array", "about": "These values are gathered from the members' own records, and the series may have further members that aren't given here. A pair of members is compared in the methods that have both. The methods disagree on it if two put it in opposite orders, each by more than any stated margin, and it's otherwise too close to tell if one is within that margin. Signs are counted likewise. A percentage is null where the mean size is within the margin. Agreement between methods doesn't show that they're right.", "quantities": [{"quantity": "free electrons for each dopant, with holes negative", "methods_and_checks": ["Plane-wave PAW calculations in VASP 6.6.1 (our patched build) of ordered supercells with the undoped lattice, on r²SCAN's structures (with rVV10 in a layered host), with no spin–orbit coupling. Our own script unfolds their bands onto the host's."], "members": [{"member": "1.56% of the Ge sites (3.7×10²⁰ cm⁻³)", "note": "In LAK it has a moment. In r²SCAN, TASK and LAK its carriers are neither clearly free nor clearly bound. In r²SCAN, TASK and LAK a band edge isn't well defined."}, {"member": "3.12% of the Ge sites (7.3×10²⁰ cm⁻³)", "note": "In HSE06 and LAK it has a moment. In HSE06 and LAK its carriers are neither clearly free nor clearly bound. In HSE06 and LAK a band edge isn't well defined.", "r²SCAN": -2.0, "TASK": -2.0}, {"member": "6.25% of the Ge sites (1.5×10²¹ cm⁻³)", "HSE06": -2.0, "r²SCAN": -2.0, "TASK": -2.0, "LAK": -2.0}], "agreement": {"margin": 0.15, "all methods": {"on_each_member's_sign": {"agree": 2, "disagree": 0}, "on_each_pair's_order": {"agree": 0, "disagree": 0, "too_close_to_tell": 1}}, "TASK against r²SCAN": {"on_each_member's_sign": {"agree": 2, "disagree": 0}, "on_each_pair's_order": {"agree": 0, "disagree": 0, "too_close_to_tell": 1}, "mean_difference": 0.0, "mean_absolute_difference_as_percent_of_the_mean_size": 0.0, "mean_absolute_difference_in_changes_between_members_as_percent_of_their_mean_size": null}}}, {"quantity": "the change in the gap between the host's band edges, at the undoped lattice, in eV", "methods_and_checks": ["Plane-wave PAW calculations in VASP 6.6.1 (our patched build) of ordered supercells with the undoped lattice, on r²SCAN's structures (with rVV10 in a layered host), with no spin–orbit coupling. Our own script unfolds their bands onto the host's. None of these functionals has the carriers' dynamical screening, which narrows a real doped crystal's gap, and only the hybrid has part of their exchange. The gap's narrowing by carriers missed our check: for Si in β-Ga₂O₃ and Zn in GaAs, HSE06 gave only about 12% of that inferred from measurements, and the meta-GGAs about 5%. For 11 isovalent dopants in tetrahedral hosts and In₂O₃, HSE06's change of gap, with the lattice free, always had the measured sign, and a median error of 0.02 eV, or 18% (15 to 34% in the meta-GGAs). It missed our check on the differences between one host's dopants. The array's shape matters. For 147 dopants in two shapes of cell, scaled to one concentration, r²SCAN's change of gap differed by a median of 0.012 eV (28% of it), and for one in ten by over 0.04 eV, or more than its own size. The edges are the host's own, at Γ and at 0.83 of the way from Γ to X, and each is the mean of any states that the dopant splits, at one k-point of the cell. Its own states, a split-off one or another valley may lie further into the gap."], "members": [{"member": "1.56% of the Ge sites (3.7×10²⁰ cm⁻³)", "note": "In LAK it has a moment. In r²SCAN, TASK and LAK its carriers are neither clearly free nor clearly bound. In r²SCAN, TASK and LAK a band edge isn't well defined."}, {"member": "3.12% of the Ge sites (7.3×10²⁰ cm⁻³)", "note": "In HSE06 and LAK it has a moment. In HSE06 and LAK its carriers are neither clearly free nor clearly bound. In HSE06 and LAK a band edge isn't well defined.", "r²SCAN": -0.265, "TASK": -0.296}, {"member": "6.25% of the Ge sites (1.5×10²¹ cm⁻³)", "HSE06": -0.396, "r²SCAN": -0.33, "TASK": -0.377, "LAK": -0.366}], "agreement": {"margin": 0.01, "all methods": {"on_each_member's_sign": {"agree": 2, "disagree": 0}, "on_each_pair's_order": {"agree": 1, "disagree": 0}}, "TASK against r²SCAN": {"on_each_member's_sign": {"agree": 2, "disagree": 0}, "on_each_pair's_order": {"agree": 1, "disagree": 0}, "mean_difference": -0.039, "mean_absolute_difference_as_percent_of_the_mean_size": 13.1, "mean_absolute_difference_in_changes_between_members_as_percent_of_their_mean_size": 24.6}}}, {"quantity": "the change in the gap once the lattice is free, in eV", "methods_and_checks": ["Plane-wave PAW calculations in VASP 6.6.1 (our patched build) of ordered supercells with the undoped lattice, on r²SCAN's structures (with rVV10 in a layered host), with no spin–orbit coupling. Our own script unfolds their bands onto the host's. None of these functionals has the carriers' dynamical screening, which narrows a real doped crystal's gap, and only the hybrid has part of their exchange. The gap's narrowing by carriers missed our check: for Si in β-Ga₂O₃ and Zn in GaAs, HSE06 gave only about 12% of that inferred from measurements, and the meta-GGAs about 5%. For 11 isovalent dopants in tetrahedral hosts and In₂O₃, HSE06's change of gap, with the lattice free, always had the measured sign, and a median error of 0.02 eV, or 18% (15 to 34% in the meta-GGAs). It missed our check on the differences between one host's dopants. The array's shape matters. For 147 dopants in two shapes of cell, scaled to one concentration, r²SCAN's change of gap differed by a median of 0.012 eV (28% of it), and for one in ten by over 0.04 eV, or more than its own size. The edges are the host's own, at Γ and at 0.83 of the way from Γ to X, and each is the mean of any states that the dopant splits, at one k-point of the cell. Its own states, a split-off one or another valley may lie further into the gap. To that is added the undoped host's change of gap, in r²SCAN, under the strain that would free the doped cell."], "members": [{"member": "1.56% of the Ge sites (3.7×10²⁰ cm⁻³)", "note": "In LAK it has a moment. In r²SCAN, TASK and LAK its carriers are neither clearly free nor clearly bound. In r²SCAN, TASK and LAK a band edge isn't well defined."}, {"member": "3.12% of the Ge sites (7.3×10²⁰ cm⁻³)", "note": "In HSE06 and LAK it has a moment. In HSE06 and LAK its carriers are neither clearly free nor clearly bound. In HSE06 and LAK a band edge isn't well defined.", "r²SCAN": -0.255, "TASK": -0.286}, {"member": "6.25% of the Ge sites (1.5×10²¹ cm⁻³)", "HSE06": -0.377, "r²SCAN": -0.311, "TASK": -0.358, "LAK": -0.347}], "agreement": {"margin": 0.01, "all methods": {"on_each_member's_sign": {"agree": 2, "disagree": 0}, "on_each_pair's_order": {"agree": 1, "disagree": 0}}, "TASK against r²SCAN": {"on_each_member's_sign": {"agree": 2, "disagree": 0}, "on_each_pair's_order": {"agree": 1, "disagree": 0}, "mean_difference": -0.039, "mean_absolute_difference_as_percent_of_the_mean_size": 13.8, "mean_absolute_difference_in_changes_between_members_as_percent_of_their_mean_size": 28.6}}}, {"quantity": "the lattice's mean linear strain over the dopants' density, in Å³", "methods_and_checks": ["r²SCAN in VASP 6.6.1 (our patched build): the stress of an ordered supercell, relaxed at the undoped lattice, over the host's stiffness. Against measured lattices, for 17 dopants in Si, Ge, diamond, GaAs, GaSb and two oxides, the median error in the strain over the dopants' density was 0.25 Å³, or 9%, with every sign right, which passed our check. In those oxides, Nb's in SrTiO₃ was 1% too large, and Sn's in In₂O₃ 37% too small. It has no layered host."], "members": [{"member": "1.56% of the Ge sites (3.7×10²⁰ cm⁻³)", "note": "In LAK it has a moment. In r²SCAN, TASK and LAK its carriers are neither clearly free nor clearly bound. In r²SCAN, TASK and LAK a band edge isn't well defined.", "r²SCAN": 2.91}, {"member": "3.12% of the Ge sites (7.3×10²⁰ cm⁻³)", "note": "In HSE06 and LAK it has a moment. In HSE06 and LAK its carriers are neither clearly free nor clearly bound. In HSE06 and LAK a band edge isn't well defined.", "r²SCAN": 2.87}, {"member": "6.25% of the Ge sites (1.5×10²¹ cm⁻³)", "r²SCAN": 2.8}]}]}